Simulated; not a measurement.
{"fragment": "HCO", "formula": "CHO", "face": "Rh(211)", "about": "Part of a network of reactions for the thermal atomic layer deposition of Rh on itself. The slab was cut from the crystal at rev-vdW-DF2's lattice (a = 3.811 Å), and is 8.4 Å thick, with its lowest 50% of atoms held. It has (111) terraces three atoms wide, between (100) steps. In rev-vdW-DF2's tests of this slab with Cl, CO and an adatom, a finer k-mesh than the energies' moved an energy of adsorption by up to 0.02 eV (1.3%), a wider cell (where the site was the same) by 0.006 eV (0.4%), and more held layers by 0.03 eV (1.7%), where the percentages are of those energies' mean size. The clean slab has no moment in rev-vdW-DF2, but r²SCAN+rVV10 has a magnetic state that is 2 meV an atom lower, which isn't used.", "method": "Plane-wave PAW DFT. rev-vdW-DF2 made the structures and vibrations, from starts that learned potentials proposed, and r²SCAN+rVV10, optB88-vdW and RPBE are single points on those structures. optB88-vdW is close kin to rev-vdW-DF2, so their agreement shows little, and RPBE has no dispersion, so it binds large fragments too weakly. A star marks what is adsorbed. Each fragment is alone in its cell on a clean face, where a film that grows is crowded and rough. Energies are electronic, with no zero-point energy unless they say so. The slab is Rh72, with its lowest 36 atoms held, in a cell of 1.07 nm² by 25 Å, with a dipole correction. Its k-mesh is 2×2 shifted for structures and 3×3 for energies, which are extrapolated from a Gaussian smearing of 0.2 eV. Each energy had a search for lower electronic states. rev-vdW-DF2's also tested for a magnet, and the other methods have spin only where it found one. Free molecules and solids were relaxed in rev-vdW-DF2 too, in cells and meshes of their own, and each method has one cutoff for them and the slab. Atoms count as bonded within 1.22 times the sum of their covalent radii plus 0.1 Å, and hollows of different stacking aren't told apart. Wavenumbers are with the slab held still, so by the reduced mass the stretch of a bond to one of its atoms is too low, by up to about half where that atom is much the lighter.", "search": "The learned potential PET-MAD relaxed 40 starts, which were made by docking it at random sites. It then tried 16 changes to the lowest. Another learned potential relaxed 96 more starts. DFT relaxed 5 of the proposed structures.", "known_errors": ["Against 9 binding energies of H, O and small molecules on Ru, Rh and Ir, derived from measurements, the mean absolute error was 0.33 eV (29% of the mean size) in rev-vdW-DF2, 0.49 (43%) in r²SCAN+rVV10, 0.33 (29%) in optB88-vdW and 0.29 (25%) in RPBE. In rev-vdW-DF2, all of them were too strong. RPBE's error is mostly that of NH₃ and two alkanes, which it binds too weakly or not at all. In rev-vdW-DF2, 7 differences between them of over 0.2 eV (0.61 on average) were 25% off, and 100% had the right sign. So rev-vdW-DF2 missed our pass mark (0.2 eV and 25%, with differences under 50% off and 85% right in sign). Trends between faces are barely tested. No measured case had a halogen, a precursor or a large ligand, or was on Mo or a compound.", "A random 75 early fragments were searched again, about three times as hard and from another seed. In rev-vdW-DF2 that found a state over 0.1 eV lower (3% of a mean formation energy) in 6 of them, by at most 0.8 eV. The larger ones among them had had about 50 to 65 starts on PET-MAD, where later ones have 112."], "first_starts_that_became_something_else_on_PET-MAD": {"CO* + H*": 9}, "formation_energy_eV": {"reaction": "CH4(g) + H2O(g) → HCO* + 2.5 H2(g)", "rev-vdW-DF2": 1.01, "r²SCAN+rVV10": 0.96, "optB88-vdW": 1.05, "RPBE": 1.9, "range": "0.94 eV, 76% of their mean size (0.09 eV without RPBE)", "signs": "agree"}, "in_rev-vdW-DF2": {"bonded": "C to 3 Rh; O to 2 Rh", "bonds_to_the_slab_Å": {"C1–Rh(s)": [2.05, 2.05, 2.39], "O3–Rh(s)": [2.15, 2.15]}, "own_bonds_Å": {"C1–H2": 1.16, "C1–O3": 1.34}, "bader_charge_e": -0.57, "bader_charges_e": {"C1": 0.36, "H2": 0.04, "O3": -0.97}, "work_function_eV": {"clean": 5.15, "with_it": 5.13}, "d_band_centre_of_the_bonded_atoms_when_clean_eV": -1.76, "largest_move_of_a_slab_atom_Å": 0.11, "wavenumbers_cm-1": "230 267 341 381 485 663 1026 1222 2341", "poses_and_their_eV_above_it_on_the_structures_mesh": [["C to 1 Rh; O to 1 Rh", -0.05], ["C to 3 Rh; O to 2 Rh", 0.0], ["C to 2 Rh; O to 1 Rh", 0.02], ["C to 2 Rh; O to 2 Rh", 0.09], ["C to 3 Rh; O to 1 Rh", 0.25]], "structure_Å": "C1 0.00 0.00 0.26; H2 0.60 0.74 0.92; O3 -0.68 -0.83 1.07; Rh(s) -1.08 0.80 -1.28; Rh(s) 1.00 -0.90 -1.28; Rh(s) 1.39 1.71 -0.66; Rh(s) -2.57 -0.95 0.06; Rh(s) -0.41 -2.71 0.06"}, "run_times": ["a search for a fragment's poses with the learned potential PET-MAD (75 atoms): 302 s on 16 vCPUs (Intel Xeon).", "relaxations with a learned potential, and not DFT (75 atoms): 15 s on one shared H100.", "rev-vdW-DF2 relaxation of a slab, 6 runs (72 to 75 atoms): 34 to 301 s each on 16 vCPUs (AMD EPYC, Intel Xeon).", "rev-vdW-DF2 single point on a slab, with a search for lower electronic states, 4 runs (72 to 75 atoms): 25 to 745 s each on 16 vCPUs (AMD EPYC, Intel Xeon).", "r²SCAN+rVV10 single point on a slab, with a search for lower electronic states, 2 runs (72 to 75 atoms): 122 to 371 s each on 16 vCPUs (AMD EPYC).", "optB88-vdW single point on a slab, with a search for lower electronic states, 2 runs (72 to 75 atoms): 38 to 50 s each on 16 vCPUs (AMD EPYC).", "RPBE single point on a slab, with a search for lower electronic states, 2 runs (72 to 75 atoms): 29 to 47 s each on 16 vCPUs (AMD EPYC).", "rev-vdW-DF2 force constants of an adsorbate by finite differences in the DFT code (75 atoms): 417 s on 16 vCPUs (AMD EPYC)."]}